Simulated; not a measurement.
{"formula": "HgNb2O6", "space_group": "C2/m", "property": "electric field gradients and quadrupole couplings", "method": {"name": "r²SCAN", "program": "dft", "known_error": "These runs use's own PAW data, which differ from the ground state's."}, "notes": ["The gradients are for atoms at rest. Vzz is the tensor's principal value of largest size. A coupling is the size of eQVzz/h, for the isotope's tabulated quadrupole moment Q (Stone, IAEA, INDC(NDS)-0833, 2021). A site's number counts its element's sites in the structure's order.", "Spin–orbit coupling is left out, which can move the gradients at and beside Hg. In our tests it moved some heavy elements' by next to nothing, and Bi's in Bi₂Se₃ by over half.", "We haven't compared a gradient at Hg with measurement, so the known error doesn't cover it.", "The remaining notes are on the crystal's structure and ground state.", "The gap in r²SCAN is typically 20 to 30% too narrow, by our tests."], "caution": "Some of these results are doubtful; see the notes after them.", "values": {"sites": {"Hg": {"Vzz_1e21_V_per_m2": -35.0, "asymmetry": 0.34, "Vzz_axis": "along c (towards a neighbouring O)", "isotope": "201Hg", "quadrupole_coupling_size_MHz": 327, "highest_NQR_line_MHz": 167}, "Nb": {"Vzz_1e21_V_per_m2": -4.25, "asymmetry": 0.49, "isotope": "93Nb", "quadrupole_coupling_size_MHz": 32.9, "highest_NQR_line_MHz": 5.37}, "O1": {"Vzz_1e21_V_per_m2": 5.62, "asymmetry": 0.22, "isotope": "17O", "quadrupole_coupling_size_MHz": 3.48, "highest_NQR_line_MHz": 1.03}, "O2": {"Vzz_1e21_V_per_m2": -3.98, "asymmetry": 0.73, "isotope": "17O", "quadrupole_coupling_size_MHz": 2.46, "highest_NQR_line_MHz": 0.681}, "O3": {"Vzz_1e21_V_per_m2": -3.23, "asymmetry": 0.85, "isotope": "17O", "quadrupole_coupling_size_MHz": 2.0, "highest_NQR_line_MHz": 0.541}}}, "structure": {"cell": {"a": 10.091, "b": 3.851, "c": 6.837, "beta": 112.45}, "sites": [["Hg", "2a", 0, 0, 0], ["Nb", "4i", 0.1799, 0, 0.6352], ["O", "4i", 0.0125, 0, 0.6949], ["O", "4i", 0.3035, 0, 0.4346], ["O", "4i", 0.3227, 0, 0.8866]], "relaxed_in": "r²SCAN", "starting_structure": "a calculated one from the Alexandria database"}, "ground_state": {"method": "r²SCAN", "program": "dft", "energy_above_hull_meV_per_atom": 8, "magnetic_order": "none"}, "notes_on_the_results": {"notes": ["Where the asymmetry is near 1, Vzz's sign and axis say little."]}, "run_times": {"this_property": ["r²SCAN single point with electric field gradients (9 atoms, 384 k-points): 31 s on 4 vCPUs (Intel Xeon)."]}}